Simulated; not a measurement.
{"formula": "Ca3Sn2", "space_group": "P4/mbm", "property": "electric field gradients and quadrupole couplings", "method": {"name": "r²SCAN", "program": "dft", "known_error": "In our tests on 74 crystals, none a known magnet or with a U, 83 quadrupole couplings lay typically 10% from the measured ones, but small ones can be far off, and in four salts with nearly degenerate d orbitals Fe's Mössbauer splittings were mostly 1.6 to 3 times too large."}, "notes": ["The gradients are for atoms at rest. Vzz is the tensor's principal value of largest size. A coupling is the size of eQVzz/h, for the isotope's tabulated quadrupole moment Q (Stone, IAEA, INDC(NDS)-0833, 2021). A site's number counts its element's sites in the structure's order.", "Spin–orbit coupling is left out, which can move the gradients at and beside Sn. In our tests it moved some heavy elements' by next to nothing, and Bi's in Bi₂Se₃ by over half.", "The gradients are those of the magnetic state, whose order, uneven filling of the orbitals or slight distortion can give a site a gradient or an asymmetry that the structure's symmetry forbids. Where it makes a site's atoms differ, the largest is given. An NQR line leaves out the hyperfine field of that order, which would split it."], "caution": "Some of these results are doubtful; see the notes after them.", "values": {"sites": {"Ca1": {"Vzz_1e21_V_per_m2": 3.66, "asymmetry": 0.0, "Vzz_axis": "along c", "isotope": "43Ca", "quadrupole_coupling_size_MHz": 3.61, "highest_NQR_line_MHz": 0.773}, "Ca2": {"Vzz_1e21_V_per_m2": 1.04, "asymmetry": 0.3, "Vzz_axis": "at right angles to c", "isotope": "43Ca", "quadrupole_coupling_size_MHz": 1.03, "highest_NQR_line_MHz": 0.218}, "Sn": {"Vzz_1e21_V_per_m2": -13.6, "asymmetry": 0.92}}}, "structure": {"cell": {"a": 8.282, "c": 4.592}, "sites": [["Ca", "2a", 0, 0, 0], ["Ca", "4h", 0.1698, 0.6698, 0.5], ["Sn", "4g", 0.3757, 0.8757, 0]], "relaxed_in": "r²SCAN", "starting_structure": "a calculated one from the Alexandria database"}, "ground_state": {"method": "r²SCAN", "program": "dft", "energy_above_hull_meV_per_atom": 59, "magnetic_order": "ferromagnetic", "kind_of_order_is_decided_in_this_method": false}, "notes_on_the_results": {"notes": ["At Sn, a coarser mesh of k-points may change the gradient by up to a quarter, or by 0.04 × 10²¹ V/m² where it is small.", "Where the asymmetry is near 1, Vzz's sign and axis say little.", "The remaining notes are on the crystal's structure and ground state.", "Another structure of this formula, one built by analogy with a form of Ba₃Sn₂, in space group P4_32_12, lies 29 meV per atom below the crystal.", "DFT often gives a metal weak moments that the real one lacks, so this one's may not be real."]}, "run_times": {"this_property": ["r²SCAN single point with electric field gradients, 2 runs (10 atoms, spin-polarised): 25 s (576 k-points) and 1.8 min (1,200 k-points) on 16 vCPUs."]}}